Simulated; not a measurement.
{"formula": "Mn2TaAl", "space_group": "P4/mmm", "property": "orbital make-up of the electronic states", "method": {"name": "r²SCAN, with Löwdin's projections of the states", "program": "our DFT code", "known_error": "In our tests on 61 crystals, our DFT code and VASP agreed within 0.05 eV on a centre and 1 point on a share nine times in ten, but another choice of orbitals often changes a share by 10 to 60% of itself, and typically moves a centre by 0.1 eV, or by 0.3 for an early metal's d and 0.7 for a metal's p."}, "notes": ["Our DFT code projects the states on free atoms' orbitals, made orthogonal by Löwdin's method, and our own script averages over energy, so counts and shares are approximate.", "A shell's centre is the mean energy of the middle 80% of its filled states, over all its element's atoms, and its marks are the means around their 10% and 90% points. Its count includes its share of the bonds, so a formally empty shell has one too.", "Energies are from the Fermi level, and states are counted down to −12 eV, or −17 for Ta 5d and Al 3p. A shell may have gaps between its marks, so its centre is a mean and needn't be a level. Weight in a distant band can pull a mark far out, and the centre too.", "Densities of states are of both spins, and are converged to about 5%, except beside narrow peaks and in dips. Those at the Fermi level are averaged over about 0.1 eV, so beside a steep edge they take in its tail.", "The rest of the states lies in shells that aren't named, such as most elements' outer s, or in no orbital, as between the atoms. Most metals' empty p shells aren't projected on, so their neighbours' counts and shares take in part of that weight.", "These states are calculated without spin–orbit coupling, which would split Ta 5d.", "The remaining notes are on the crystal's structure and ground state.", "The magnetic orders were compared without spin–orbit coupling, which is strong on Ta, and can change which is lowest.", "r²SCAN can give a metal moments that are too large, or that the real one lacks, and can choose the wrong order.", "r²SCAN's large moments on Mn made several metals' volumes over 5% too large in our tests."], "caution": "The crystal's structure or ground state is in some doubt; see the notes after the results.", "structure": {"cell": {"a": 3.169, "c": 5.915}, "sites": [["Mn", "2g", 0, 0, 0.2488], ["Ta", "1c", 0.5, 0.5, 0], ["Al", "1d", 0.5, 0.5, 0.5]], "relaxed_in": "r²SCAN", "starting_structure": "a calculated one from the Open Quantum Materials Database"}, "values": {"filled_shells": {"Mn 3d": {"electrons_per_atom": 5.7, "centre_eV": -2.57, "lower_mark_eV": -4.2, "upper_mark_eV": -0.8}, "Ta 5d": {"electrons_per_atom": 4.1, "centre_eV": -2.55, "lower_mark_eV": -4.6, "upper_mark_eV": -0.7}, "Al 3p": {"electrons_per_atom": 2.6, "centre_eV": -3.42, "lower_mark_eV": -6.8, "upper_mark_eV": -0.8}}, "states_at_the_fermi_level_per_eV_per_atom": 0.59, "mean_states_per_eV_per_atom_in_ranges_from_the_fermi_level": {"−1.5 to 0 eV": 0.75, "−0.3 to 0 eV": 0.58, "0 to 0.3 eV": 0.64, "0 to 1.5 eV": 0.82}, "shares_at_the_fermi_level_percent": {"Mn 3d": 52, "Ta 5d": 25, "Al 3p": 10, "the rest": 13}, "states_at_the_fermi_level_per_eV_per_atom_of_its_element": {"Mn 3d": 0.61, "Ta 5d": 0.6, "Al 3p": 0.24}}, "ground_state": {"method": "r²SCAN", "program": "our DFT code", "energy_above_hull_meV_per_atom": 82, "magnetic_order": "ferrimagnetic", "kind_of_order_is_decided_in_this_method": false}, "notes_on_the_results": {"notes": ["Within 1.5 eV of the Fermi level the density of states, per eV and atom and averaged over about 0.1 eV, is highest (1.24) at +1.10 eV. Within 1.5 eV of the Fermi level it is lowest (0.52) at +0.65 eV.", "The remaining notes are on the crystal's structure and ground state.", "Another structure of this formula, one from the Materials Project in space group Fm-3m, lies 58 meV per atom below the crystal.", "The magnetic order is undecided, since the lowest states are too close to rank with confidence."]}, "run_times": {"this_property": ["Our DFT code, r²SCAN single point with density of states (4 atoms, 726 k-points, 4,851-point k-mesh for the density of states, spin-polarised): 63 s on 4 vCPUs (Intel Xeon)."]}}